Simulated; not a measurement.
{"material": "monolayer BiOI on Fe(110)", "family": "contacts to monolayer semiconductors", "design": {"channel": "BiOI", "contact": "Fe", "face": null}, "system": "monolayer BiOI on Fe(110)", "channel": "BiOI", "contact": "Fe", "contact_structure": "bcc", "contact_face": "(110)", "method": "One unstrained sheet on a slab of the contact, relaxed in r²SCAN+rVV10 by our DFT code, with 0.1 eV of Gaussian smearing, from a structure that the learned potential PET-MAD had chosen and relaxed. The Fermi level and the electrostatic potential are from r²SCAN+rVV10 single points in our DFT code. The work of separation is from r²SCAN+rVV10 single points on the whole and its two parts, in our DFT code. The free sheet's HSE06 band edges, from our DFT code, with spin–orbit shifts from HSE06 runs with and without the coupling in our DFT code, are placed by the electrostatic potential at the sheet's innermost atoms. The values are the cells' weighted mean. The check against measurements used spin–orbit shifts from r²SCAN+rVV10 in VASP, and wasn't repeated with the shifts that are used here.", "check_against_measurements": {"summary": "Against published spectra of 18 monolayers on clean conductors (such as those of Bruix et al.), hole barriers were 0.20 eV off (root mean square, and 0.64 at worst), and the change from one channel to another 0.13 eV off, while three monolayer transistors' electron barriers (Xing et al. and Liu et al.) were 0.16 to 0.63 eV under the calculated ones. The change from one contact to another is much less sure: in those spectra it was 0.23 eV off, no better than predicting no change (0.20), and in devices, mostly of thicker flakes that were calculated as one sheet, it was 0.34 eV off against 0.42, a gain that rests on one laboratory's series, with only 5 of 14 large calculated changes measured at half their size or more. One more measured contact gave no result, as its relaxation didn't settle. A later comparison, with one spectrum each of MoSSe, WSSe, PtTe₂, phosphorene, arsenene and PbI₂ (such as that of Sakano et al.), was worse: their hole barriers were 0.38 eV off (0.73 for phosphorene), and a change of channel 0.41 eV, against 0.73 for predicting none. Beyond those, only the dichalcogenides of Mo and W, PtSe₂, InSe and GaSe were compared. The other properties, the metallic compounds and most of the other contacts weren't.", "properties": {"electron barrier": {"bar": "missed, with an error of 0.23 eV in a change of contact in spectra, against 0.20 for predicting no change, though it met the bar in devices and, over all the spectra, for a change of channel", "least_change_taken_as_resolved": "0.45 eV"}, "hole barrier": {"bar": "missed, with an error of 0.23 eV in a change of contact in spectra, against 0.20 for predicting no change, though it met the bar in devices and, over all the spectra, for a change of channel", "least_change_taken_as_resolved": "0.45 eV"}}, "failed": {"a barrier's change between two contacts, against spectra": "an error in a change of 0.23 eV, against a bar of 0.40 and 0.20 for predicting no change, though it beat that against devices"}}, "limits": "This is an ideal, clean and static contact to an undoped sheet, unlike a metal that is evaporated straight onto one. The free sheet's edges are moved rigidly, which leaves out the contact's screening of the gap and the mixing of their states. Barriers read from transistors can be far lower. Only pure Fe, Co and Ni have spin, and no charge density wave is looked for, though a contact's free top layer can relax into one. The sheet can shift one thin slab's work function by up to about 0.3 eV.", "caution": "Some of these results are doubtful; see the notes after them.", "definitions": "The electron barrier is the sheet's conduction edge less the Fermi level, and the hole barrier the Fermi level less its valence edge. The spacing is between the two facing planes of atoms. The work of separation parts the two without letting either relax.", "free_sheet": {"structure": "matlockite type", "lattice_A": [3.984, 3.984], "ionisation_energy_eV": 6.767, "electron_affinity_eV": 4.824}, "values": {"electron_barrier_eV": -0.684, "hole_barrier_eV": 2.627, "work_function_of_slab_underside_eV": 5.068, "vacuum_level_change_on_adding_sheet_eV": -0.908, "rigid_work_of_separation_J_per_m2": 0.728, "spacing_between_outer_planes_A": 2.542}, "cells": [{"contact_thickness": "5 planes", "contact_strains": [-0.0038, -0.0138], "area_A2": 79.38, "weight": 0.5, "values": {"electron_barrier_eV": -0.679, "hole_barrier_eV": 2.622, "work_function_of_slab_underside_eV": 5.071, "vacuum_level_change_on_adding_sheet_eV": -0.904, "rigid_work_of_separation_J_per_m2": 0.731, "spacing_between_outer_planes_A": 2.54}, "largest_force_eV_per_A": 0.056, "structure_from_learned_potential": {"cell_A": [[3.984, 0.0, 0.0], [0.0, 19.922, 0.0], [0.0, 0.0, 29.981]], "symbols": ["Bi", "I", "Bi", "O", "O", "I", "Bi", "I", "Bi", "O", "O", "I", "Bi", "I", "Bi", "O", "O", "I", "Bi", "I", "Bi", "O", "O", "I", "Bi", "I", "Bi", "O", "O", "I", "Fe", "Fe", "Fe", "Fe", "Fe", "Fe", "Fe", "Fe", "Fe", "Fe", "Fe", "Fe", "Fe", "Fe", "Fe", "Fe", "Fe", "Fe", "Fe", "Fe", "Fe", "Fe", "Fe", "Fe", "Fe", "Fe", "Fe", "Fe", "Fe", "Fe", "Fe", "Fe", "Fe", "Fe", "Fe", "Fe", "Fe", "Fe", "Fe", "Fe", "Fe", "Fe", "Fe", "Fe", "Fe", "Fe", "Fe", "Fe", "Fe", "Fe", "Fe", "Fe", "Fe", "Fe", "Fe", "Fe", "Fe", "Fe", "Fe", "Fe", "Fe", "Fe", "Fe", "Fe", "Fe", "Fe", "Fe", "Fe", "Fe", "Fe"], "positions_A": [[2.526, 7.719, 21.081], [4.519, 9.701, 22.962], [4.538, 9.715, 18.655], [2.522, 9.714, 19.828], [4.521, 7.719, 19.819], [2.552, 7.723, 16.556], [2.533, 11.7, 21.099], [4.53, 13.684, 22.978], [4.52, 13.698, 18.686], [2.54, 13.698, 19.851], [4.524, 11.704, 19.836], [2.432, 11.733, 16.548], [2.532, 15.69, 21.118], [4.531, 17.678, 22.981], [4.52, 17.678, 18.689], [2.536, 17.675, 19.854], [4.529, 15.686, 19.853], [2.758, 15.685, 16.473], [2.534, 19.68, 21.104], [4.524, 21.663, 22.967], [4.536, 21.662, 18.662], [2.524, 21.658, 19.834], [4.525, 19.667, 19.841], [2.394, 19.641, 16.534], [2.528, 23.663, 21.086], [4.531, 25.644, 22.958], [4.501, 25.647, 18.645], [2.536, 25.646, 19.825], [4.522, 23.651, 19.824], [2.57, 23.637, 16.554], [-0.495, 0.026, 14.197], [1.496, 1.412, 14.17], [-0.502, 2.854, 14.209], [1.513, 4.287, 14.192], [-0.476, 5.697, 14.158], [1.512, 7.123, 14.195], [-0.502, 8.556, 14.209], [1.494, 9.979, 14.166], [-0.497, 11.371, 14.201], [1.507, 12.777, 14.195], [-0.492, 14.272, 14.19], [1.514, 15.66, 14.165], [-0.491, 17.047, 14.192], [1.503, 18.548, 14.196], [0.0, 18.499, 12.428], [1.992, 0.0, 12.428], [0.0, 1.423, 12.428], [1.992, 2.846, 12.428], [0.0, 4.269, 12.428], [1.992, 5.692, 12.428], [0.0, 7.115, 12.428], [1.992, 8.538, 12.428], [0.0, 9.961, 12.428], [1.992, 11.384, 12.428], [0.0, 12.807, 12.428], [1.992, 14.23, 12.428], [0.0, 15.653, 12.428], [1.992, 17.076, 12.428], [0.0, 17.076, 10.554], [1.992, 18.499, 10.554], [0.0, 19.922, 10.554], [1.992, 1.423, 10.554], [0.0, 2.846, 10.554], [1.992, 4.269, 10.554], [0.0, 5.692, 10.554], [1.992, 7.115, 10.554], [0.0, 8.538, 10.554], [1.992, 9.961, 10.554], [0.0, 11.384, 10.554], [1.992, 12.807, 10.554], [0.0, 14.23, 10.554], [1.992, 15.653, 10.554], [0.0, 15.653, 8.731], [1.992, 17.076, 8.731], [0.0, 18.499, 8.731], [1.992, 0.0, 8.731], [0.0, 1.423, 8.731], [1.992, 2.846, 8.731], [0.0, 4.269, 8.731], [1.992, 5.692, 8.731], [0.0, 7.115, 8.731], [1.992, 8.538, 8.731], [0.0, 9.961, 8.731], [1.992, 11.384, 8.731], [0.0, 12.807, 8.731], [1.992, 14.23, 8.731], [0.0, 14.23, 7.0], [1.992, 15.653, 7.0], [0.0, 17.076, 7.0], [1.992, 18.499, 7.0], [0.0, 0.0, 7.0], [1.992, 1.423, 7.0], [0.0, 2.846, 7.0], [1.992, 4.269, 7.0], [0.0, 5.692, 7.0], [1.992, 7.115, 7.0], [0.0, 8.538, 7.0], [1.992, 9.961, 7.0], [0.0, 11.384, 7.0], [1.992, 12.807, 7.0]]}, "structure_after_dft": {"cell_A": [[3.984, 0.0, 0.0], [0.0, 19.922, 0.0], [0.0, 0.0, 29.981]], "symbols": ["Bi", "I", "Bi", "O", "O", "I", "Bi", "I", "Bi", "O", "O", "I", "Bi", "I", "Bi", "O", "O", "I", "Bi", "I", "Bi", "O", "O", "I", "Bi", "I", "Bi", "O", "O", "I", "Fe", "Fe", "Fe", "Fe", "Fe", "Fe", "Fe", "Fe", "Fe", "Fe", "Fe", "Fe", "Fe", "Fe", "Fe", "Fe", "Fe", "Fe", "Fe", "Fe", "Fe", "Fe", "Fe", "Fe", "Fe", "Fe", "Fe", "Fe", "Fe", "Fe", "Fe", "Fe", "Fe", "Fe", "Fe", "Fe", "Fe", "Fe", "Fe", "Fe", "Fe", "Fe", "Fe", "Fe", "Fe", "Fe", "Fe", "Fe", "Fe", "Fe", "Fe", "Fe", "Fe", "Fe", "Fe", "Fe", "Fe", "Fe", "Fe", "Fe", "Fe", "Fe", "Fe", "Fe", "Fe", "Fe", "Fe", "Fe", "Fe", "Fe"], "positions_A": [[2.632, 7.707, 21.443], [4.618, 9.704, 23.282], [4.644, 9.694, 19.003], [2.622, 9.703, 20.187], [4.623, 7.72, 20.197], [2.662, 7.712, 17.043], [2.629, 11.69, 21.437], [4.624, 13.689, 23.273], [4.614, 13.685, 18.998], [2.634, 13.679, 20.193], [4.623, 11.684, 20.191], [2.543, 11.678, 16.962], [2.632, 15.677, 21.435], [4.623, 17.667, 23.273], [4.617, 17.669, 18.999], [2.633, 17.676, 20.192], [4.621, 15.678, 20.184], [2.71, 15.678, 17.076], [2.629, 19.664, 21.436], [4.62, 21.652, 23.28], [4.643, 21.66, 19.002], [2.623, 21.652, 20.187], [4.623, 19.669, 20.191], [2.533, 19.676, 16.957], [2.632, 23.648, 21.442], [4.631, 25.638, 23.284], [4.591, 25.638, 18.999], [2.645, 25.639, 20.209], [4.623, 23.636, 20.195], [2.667, 23.641, 17.049], [-0.0, -0.006, 14.476], [1.984, 1.435, 14.511], [0.007, 2.856, 14.472], [1.999, 4.276, 14.467], [0.028, 5.696, 14.474], [1.997, 7.104, 14.467], [0.007, 8.528, 14.472], [1.984, 9.948, 14.513], [-0.0, 11.387, 14.477], [1.986, 12.825, 14.466], [0.018, 14.243, 14.479], [2.002, 15.653, 14.466], [0.017, 17.067, 14.479], [1.984, 18.479, 14.47], [0.0, 18.499, 12.456], [1.992, 0.0, 12.456], [0.0, 1.423, 12.456], [1.992, 2.846, 12.456], [0.0, 4.269, 12.456], [1.992, 5.692, 12.456], [0.0, 7.115, 12.456], [1.992, 8.538, 12.456], [0.0, 9.961, 12.456], [1.992, 11.384, 12.456], [0.0, 12.807, 12.456], [1.992, 14.23, 12.456], [0.0, 15.653, 12.456], [1.992, 17.076, 12.456], [0.0, 17.076, 10.424], [1.992, 18.499, 10.424], [0.0, 19.922, 10.424], [1.992, 1.423, 10.424], [0.0, 2.846, 10.424], [1.992, 4.269, 10.424], [0.0, 5.692, 10.424], [1.992, 7.115, 10.424], [0.0, 8.538, 10.424], [1.992, 9.961, 10.424], [0.0, 11.384, 10.424], [1.992, 12.807, 10.424], [0.0, 14.23, 10.424], [1.992, 15.653, 10.424], [0.0, 15.653, 8.396], [1.992, 17.076, 8.396], [0.0, 18.499, 8.396], [1.992, 0.0, 8.396], [0.0, 1.423, 8.396], [1.992, 2.846, 8.396], [0.0, 4.269, 8.396], [1.992, 5.692, 8.396], [0.0, 7.115, 8.396], [1.992, 8.538, 8.396], [0.0, 9.961, 8.396], [1.992, 11.384, 8.396], [0.0, 12.807, 8.396], [1.992, 14.23, 8.396], [0.0, 14.23, 6.385], [1.992, 15.653, 6.385], [0.0, 17.076, 6.385], [1.992, 18.499, 6.385], [0.0, 0.0, 6.385], [1.992, 1.423, 6.385], [0.0, 2.846, 6.385], [1.992, 4.269, 6.385], [0.0, 5.692, 6.385], [1.992, 7.115, 6.385], [0.0, 8.538, 6.385], [1.992, 9.961, 6.385], [0.0, 11.384, 6.385], [1.992, 12.807, 6.385]]}}, {"contact_thickness": "6 planes", "contact_strains": [-0.0038, -0.0138], "area_A2": 79.38, "weight": 0.5, "values": {"electron_barrier_eV": -0.689, "hole_barrier_eV": 2.632, "work_function_of_slab_underside_eV": 5.066, "vacuum_level_change_on_adding_sheet_eV": -0.912, "rigid_work_of_separation_J_per_m2": 0.725, "spacing_between_outer_planes_A": 2.545}, "largest_force_eV_per_A": 0.083, "structure_from_learned_potential": {"cell_A": [[3.984, 0.0, 0.0], [0.0, 19.922, 0.0], [0.0, 0.0, 31.785]], "symbols": ["Bi", "I", "Bi", "O", "O", "I", "Bi", "I", "Bi", "O", "O", "I", "Bi", "I", "Bi", "O", "O", "I", "Bi", "I", "Bi", "O", "O", "I", "Bi", "I", "Bi", "O", "O", "I", "Fe", "Fe", "Fe", "Fe", "Fe", "Fe", "Fe", "Fe", "Fe", "Fe", "Fe", "Fe", "Fe", "Fe", "Fe", "Fe", "Fe", "Fe", "Fe", "Fe", "Fe", "Fe", "Fe", "Fe", "Fe", "Fe", "Fe", "Fe", "Fe", "Fe", "Fe", "Fe", "Fe", "Fe", "Fe", "Fe", "Fe", "Fe", "Fe", "Fe", "Fe", "Fe", "Fe", "Fe", "Fe", "Fe", "Fe", "Fe", "Fe", "Fe", "Fe", "Fe", "Fe", "Fe", "Fe", "Fe", "Fe", "Fe", "Fe", "Fe", "Fe", "Fe", "Fe", "Fe", "Fe", "Fe", "Fe", "Fe", "Fe", "Fe", "Fe", "Fe", "Fe", "Fe", "Fe", "Fe", "Fe", "Fe", "Fe", "Fe", "Fe", "Fe", "Fe", "Fe"], "positions_A": [[2.53, 5.394, 22.907], [4.517, 7.377, 24.77], [4.534, 7.375, 20.463], [2.521, 7.373, 21.637], [4.52, 5.381, 21.645], [2.417, 5.352, 18.354], [2.527, 9.376, 22.889], [4.528, 11.356, 24.763], [4.498, 11.364, 20.451], [2.534, 11.362, 21.631], [4.52, 9.367, 21.626], [2.548, 9.357, 18.364], [2.526, 13.355, 22.891], [4.517, 15.336, 24.773], [4.532, 15.352, 20.468], [2.52, 15.35, 21.64], [4.52, 13.356, 21.629], [2.56, 13.373, 18.36], [2.53, 17.338, 22.911], [4.521, 19.322, 24.785], [4.514, 19.332, 20.494], [2.532, 19.332, 21.659], [4.52, 17.34, 21.648], [2.399, 17.369, 18.346], [2.525, 21.327, 22.921], [4.521, 23.314, 24.784], [4.514, 23.315, 20.492], [2.532, 23.312, 21.657], [4.522, 21.321, 21.656], [2.757, 21.325, 18.275], [-0.499, 0.041, 15.997], [1.507, 1.431, 15.97], [-0.498, 2.816, 15.996], [1.496, 4.318, 16.003], [-0.507, 5.723, 16.008], [1.484, 7.11, 15.972], [-0.512, 8.539, 16.016], [1.503, 9.974, 15.999], [-0.485, 11.389, 15.964], [1.504, 12.81, 15.998], [-0.51, 14.242, 16.015], [1.486, 15.678, 15.976], [-0.503, 17.062, 16.005], [1.498, 18.466, 16.0], [0.0, 18.499, 14.229], [1.992, 0.0, 14.229], [0.0, 1.423, 14.229], [1.992, 2.846, 14.229], [0.0, 4.269, 14.229], [1.992, 5.692, 14.229], [0.0, 7.115, 14.229], [1.992, 8.538, 14.229], [0.0, 9.961, 14.229], [1.992, 11.384, 14.229], [0.0, 12.807, 14.229], [1.992, 14.23, 14.229], [0.0, 15.653, 14.229], [1.992, 17.076, 14.229], [0.0, 17.076, 12.368], [1.992, 18.499, 12.368], [0.0, 19.922, 12.368], [1.992, 1.423, 12.368], [0.0, 2.846, 12.368], [1.992, 4.269, 12.368], [0.0, 5.692, 12.368], [1.992, 7.115, 12.368], [0.0, 8.538, 12.368], [1.992, 9.961, 12.368], [0.0, 11.384, 12.368], [1.992, 12.807, 12.368], [0.0, 14.23, 12.368], [1.992, 15.653, 12.368], [0.0, 15.653, 10.556], [1.992, 17.076, 10.556], [0.0, 18.499, 10.556], [1.992, 0.0, 10.556], [0.0, 1.423, 10.556], [1.992, 2.846, 10.556], [0.0, 4.269, 10.556], [1.992, 5.692, 10.556], [0.0, 7.115, 10.556], [1.992, 8.538, 10.556], [0.0, 9.961, 10.556], [1.992, 11.384, 10.556], [0.0, 12.807, 10.556], [1.992, 14.23, 10.556], [0.0, 14.23, 8.734], [1.992, 15.653, 8.734], [0.0, 17.076, 8.734], [1.992, 18.499, 8.734], [0.0, 0.0, 8.734], [1.992, 1.423, 8.734], [0.0, 2.846, 8.734], [1.992, 4.269, 8.734], [0.0, 5.692, 8.734], [1.992, 7.115, 8.734], [0.0, 8.538, 8.734], [1.992, 9.961, 8.734], [0.0, 11.384, 8.734], [1.992, 12.807, 8.734], [0.0, 12.807, 7.0], [1.992, 14.23, 7.0], [0.0, 15.653, 7.0], [1.992, 17.076, 7.0], [0.0, 18.499, 7.0], [1.992, 0.0, 7.0], [0.0, 1.423, 7.0], [1.992, 2.846, 7.0], [0.0, 4.269, 7.0], [1.992, 5.692, 7.0], [0.0, 7.115, 7.0], [1.992, 8.538, 7.0], [0.0, 9.961, 7.0], [1.992, 11.384, 7.0]]}, "structure_after_dft": {"cell_A": [[3.984, 0.0, 0.0], [0.0, 19.922, 0.0], [0.0, 0.0, 31.785]], "symbols": ["Bi", "I", "Bi", "O", "O", "I", "Bi", "I", "Bi", "O", "O", "I", "Bi", "I", "Bi", "O", "O", "I", "Bi", "I", "Bi", "O", "O", "I", "Bi", "I", "Bi", "O", "O", "I", "Fe", "Fe", "Fe", "Fe", "Fe", "Fe", "Fe", "Fe", "Fe", "Fe", "Fe", "Fe", "Fe", "Fe", "Fe", "Fe", "Fe", "Fe", "Fe", "Fe", "Fe", "Fe", "Fe", "Fe", "Fe", "Fe", "Fe", "Fe", "Fe", "Fe", "Fe", "Fe", "Fe", "Fe", "Fe", "Fe", "Fe", "Fe", "Fe", "Fe", "Fe", "Fe", "Fe", "Fe", "Fe", "Fe", "Fe", "Fe", "Fe", "Fe", "Fe", "Fe", "Fe", "Fe", "Fe", "Fe", "Fe", "Fe", "Fe", "Fe", "Fe", "Fe", "Fe", "Fe", "Fe", "Fe", "Fe", "Fe", "Fe", "Fe", "Fe", "Fe", "Fe", "Fe", "Fe", "Fe", "Fe", "Fe", "Fe", "Fe", "Fe", "Fe", "Fe", "Fe"], "positions_A": [[2.604, 5.391, 23.339], [4.593, 7.379, 25.181], [4.617, 7.386, 20.903], [2.597, 7.378, 22.085], [4.598, 5.398, 22.095], [2.513, 5.406, 18.859], [2.608, 9.374, 23.341], [4.607, 11.364, 25.181], [4.569, 11.365, 20.898], [2.62, 11.364, 22.108], [4.598, 9.36, 22.097], [2.631, 9.369, 18.955], [2.608, 13.354, 23.342], [4.593, 15.35, 25.182], [4.615, 15.343, 20.906], [2.596, 15.352, 22.088], [4.597, 13.368, 22.098], [2.635, 13.362, 18.963], [2.603, 17.338, 23.341], [4.598, 19.337, 25.174], [4.592, 19.333, 20.904], [2.606, 19.325, 22.096], [4.598, 17.332, 22.097], [2.502, 17.325, 18.853], [2.608, 21.326, 23.337], [4.599, 23.315, 25.174], [4.59, 23.318, 20.902], [2.607, 23.326, 22.095], [4.594, 21.326, 22.087], [2.66, 21.324, 19.006], [0.017, 0.006, 16.363], [2.003, 1.422, 16.402], [0.019, 2.836, 16.361], [1.991, 4.245, 16.378], [-0.001, 5.689, 16.378], [1.982, 7.124, 16.421], [0.01, 8.551, 16.37], [1.999, 9.975, 16.386], [0.021, 11.386, 16.357], [1.997, 12.794, 16.39], [0.007, 14.218, 16.367], [1.984, 15.641, 16.422], [-0.005, 17.076, 16.377], [1.99, 18.536, 16.377], [0.0, 18.499, 14.362], [1.992, 0.0, 14.362], [0.0, 1.423, 14.362], [1.992, 2.846, 14.362], [0.0, 4.269, 14.362], [1.992, 5.692, 14.362], [0.0, 7.115, 14.362], [1.992, 8.538, 14.362], [0.0, 9.961, 14.362], [1.992, 11.384, 14.362], [0.0, 12.807, 14.362], [1.992, 14.23, 14.362], [0.0, 15.653, 14.362], [1.992, 17.076, 14.362], [0.0, 17.076, 12.33], [1.992, 18.499, 12.33], [0.0, 19.922, 12.33], [1.992, 1.423, 12.33], [0.0, 2.846, 12.33], [1.992, 4.269, 12.33], [0.0, 5.692, 12.33], [1.992, 7.115, 12.33], [0.0, 8.538, 12.33], [1.992, 9.961, 12.33], [0.0, 11.384, 12.33], [1.992, 12.807, 12.33], [0.0, 14.23, 12.33], [1.992, 15.653, 12.33], [0.0, 15.653, 10.303], [1.992, 17.076, 10.303], [0.0, 18.499, 10.303], [1.992, 0.0, 10.303], [0.0, 1.423, 10.303], [1.992, 2.846, 10.303], [0.0, 4.269, 10.303], [1.992, 5.692, 10.303], [0.0, 7.115, 10.303], [1.992, 8.538, 10.303], [0.0, 9.961, 10.303], [1.992, 11.384, 10.303], [0.0, 12.807, 10.303], [1.992, 14.23, 10.303], [0.0, 14.23, 8.273], [1.992, 15.653, 8.273], [0.0, 17.076, 8.273], [1.992, 18.499, 8.273], [0.0, 0.0, 8.273], [1.992, 1.423, 8.273], [0.0, 2.846, 8.273], [1.992, 4.269, 8.273], [0.0, 5.692, 8.273], [1.992, 7.115, 8.273], [0.0, 8.538, 8.273], [1.992, 9.961, 8.273], [0.0, 11.384, 8.273], [1.992, 12.807, 8.273], [0.0, 12.807, 6.263], [1.992, 14.23, 6.263], [0.0, 15.653, 6.263], [1.992, 17.076, 6.263], [0.0, 18.499, 6.263], [1.992, 0.0, 6.263], [0.0, 1.423, 6.263], [1.992, 2.846, 6.263], [0.0, 4.269, 6.263], [1.992, 5.692, 6.263], [0.0, 7.115, 6.263], [1.992, 8.538, 6.263], [0.0, 9.961, 6.263], [1.992, 11.384, 6.263]]}}], "notes_on_the_results": {"notes": ["in the slab's own method the sheet's conduction edge lies at −0.53 eV from the Fermi level, so with 0.1 eV of smearing electrons enter that band and hold the Fermi level there; the electron barrier uses HSE06's edge with its spin–orbit shift, which lies at −0.16 eV from that one", "a negative electron barrier means that there is none, and its size is overstated, by up to 0.16 eV, since in the slab's own method, which has no spin–orbit coupling, that band begins to fill so much later", "some of the sheet's atoms lie about a bond's length from the contact's, so mixed states may lie in its gap"]}, "run_times": ["starting structure from the learned potential PET-MAD, 2 runs (100 to 114 atoms): 55 to 62 s each on 16 vCPUs (AMD EPYC).", "r²SCAN+rVV10 relaxation in our DFT code, 4 runs (100 to 114 atoms): 5,639 to 6,207 s each on 60 vCPUs (AMD EPYC, Intel Xeon).", "r²SCAN+rVV10 single point in our DFT code, 2 runs (100 to 114 atoms): 1,762 to 2,306 s each on 60 vCPUs (AMD EPYC).", "r²SCAN+rVV10 single points on the whole and its two parts in our DFT code, 2 runs (100 to 114 atoms): 1,801 to 1,996 s each on 60 vCPUs (AMD EPYC).", "HSE06 run on the free sheet of BiOI for its spin–orbit shifts, without the coupling, started from r²SCAN, in our DFT code (6 atoms): 30 s on 16 vCPUs (Intel Xeon).", "HSE06 run on the free sheet of BiOI for its spin–orbit shifts, with the coupling, started from r²SCAN, in our DFT code (6 atoms): 369 s on 16 vCPUs (Intel Xeon)."]}